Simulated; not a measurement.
{"formula": "Rb2Pu3O8(TeO3)2", "space_group": "P-1", "property": "effective masses", "method": {"name": "r²SCAN without spin–orbit coupling or phonons, as the bare bands' conductivity masses, averaged over each edge's carriers at 300 K", "program": "The DFT code and BoltzTraP2 26.3.1"}, "notes": ["A carrier's mass is the harmonic mean over directions.", "The distance to the next band is the least at one k-point, among the states within 0.1 eV of the edge.", "A density-of-states mass is that of one band with both spins which would hold as many carriers.", "The moments are held in their order, which a real crystal may have lost at 300 K. Another order, even of nearly the same energy, can halve or double a heavy mass.", "Values are capped at 50 mₑ. A heavier mass is only rough, and the interpolation's noise can make it far too light.", "In reality an actinide's 5f bands are much changed by spin–orbit coupling and by correlation, which are left out, so the figures for any edge that is made of them are only a rough guide.", "The remaining notes are on the crystal's structure and ground state.", "A partly filled 5f shell has several states in r²SCAN, and a calculation can end in one that is up to 0.1 eV per atom above the lowest, with another gap and another ranking of the magnetic orders.", "r²SCAN puts the filled 5f levels of plutonium too high and the empty ones too low, so the real gap may be much wider than r²SCAN's, as it was by 1.5 to 2 eV in our tests of three dioxides.", "With spin–orbit coupling a gap in r²SCAN is usually too narrow, so it needn't be nearer the real one than the gap without.", "r²SCAN can choose the wrong magnetic order, or give one to a crystal that really has none."], "caution": "Some of these results are doubtful; see the notes after them.", "values": {"electron_mass_mₑ": "over 50", "electron_masses_by_direction_mₑ": {"at 8° from the normal to the bc plane": 29, "at 8° from [011]": "over 50", "at 11° from [01−1]": "over 50"}, "electron_density_of_states_mass_mₑ": 17, "effective_density_of_conduction_states_at_300_K_per_cm3": 1.8e+21, "conduction_bottom_at": "Γ", "distance_to_the_next_conduction_band_of_its_spin_eV": 0.03, "distance_to_the_conduction_bottom_of_the_other_spin_eV": 0.01, "hole_mass_mₑ": 5.1, "hole_masses_by_direction_mₑ": {"along a": 1.7, "at 17° from [011]": "over 50", "at 9° from [01−1]": "over 50"}, "hole_density_of_states_mass_mₑ": 6.0, "effective_density_of_valence_states_at_300_K_per_cm3": 3.7e+20, "valence_top_at": "Γ", "distance_to_the_next_valence_band_of_its_spin_eV": 0.22, "distance_to_the_valence_top_of_the_other_spin_eV": 0.26}, "structure": {"cell": {"a": 6.955, "b": 7.049, "c": 8.322, "alpha": 105.53, "beta": 100.06, "gamma": 100.28}, "sites": [["Rb", "2i", 0.2884, 0.6213, 0.1807], ["Pu", "1a", 0, 0, 0], ["Pu", "2i", 0.399, 0.8201, 0.7779], ["Te", "2i", 0.1432, 0.3101, 0.4625], ["O", "2i", 0.0316, 0.7586, 0.7558], ["O", "2i", 0.0477, 0.2007, 0.9085], ["O", "2i", 0.2004, 0.5916, 0.5023], ["O", "2i", 0.3169, 0.9858, 0.0288], ["O", "2i", 0.3577, 0.261, 0.3647], ["O", "2i", 0.381, 0.0233, 0.6939], ["O", "2i", 0.4055, 0.6072, 0.854]], "relaxed_in": "r²SCAN", "starting_structure": "a guess, made by putting other elements into another crystal's structure, and relaxing or resizing it with learned potentials"}, "ground_state": {"method": "r²SCAN", "program": "dft", "energy_above_hull_meV_per_atom": 21, "magnetic_order": "ferrimagnetic", "kind_of_order_is_decided_in_this_method": false}, "notes_on_the_results": {"notes": ["Electrons, whose edge lies at Γ: 29.1 mₑ at 8° from the normal to the bc plane, 73 at 8° from [011] and 3700 at 11° from [01−1], with a harmonic mean of 62. Their density-of-states mass, that of one band with both spins which would hold as many carriers as all their valleys do, is 17.1 mₑ. At the edge's own wavevector, the next band of its spin lies 0.12 eV higher. Among the states within 0.1 eV of the edge, that vertical distance falls to about 0.03 eV. The other spin's edge lies about 0.01 eV higher.", "Holes, whose edge lies at Γ: 1.74 mₑ along a, 77 at 17° from [011] and 1900 at 9° from [01−1], with a harmonic mean of 5.11. Their density-of-states mass, that of one band with both spins which would hold as many carriers as all their valleys do, is 6.05 mₑ. At the edge's own wavevector, the next band of its spin lies 0.37 eV lower. Among the states within 0.1 eV of the edge, that vertical distance falls to about 0.22 eV. The other spin's edge lies about 0.26 eV lower.", "The gap of these bands, 1.18 eV, is well under HSE06's, 2.86, so their edges may be other states than the real ones, or have other shapes.", "The remaining notes are on the crystal's structure and ground state.", "The ground state's moments on plutonium are the spins alone, without the orbital moments that spin–orbit coupling brings. The real moments on plutonium, and their order, may be quite different, or they may vanish.", "The magnetic order is undecided, since the runs disagree on how the lowest states rank.", "Against the structure on which the magnetic orders were first compared, the lowest one's relaxation shifts atoms by up to 0.10 Å."], "on_the_method": {"known_error": "We have no test on magnets or on bands as narrow as its electrons' and holes', whose masses depend strongly on the functional, and whose real carriers often hop as small polarons."}}, "run_times": {"this_property": ["r²SCAN single point with band energies, 4 runs (21 atoms, 120 k-points, spin-polarised): from 5.3 min to 17 min (both of those: bands at 320 k-points) on 16 vCPUs, summing to 47 min.", "BoltzTraP2, band interpolation and Boltzmann transport (21 atoms, 12 bands, 350 irreducible k-points): 5 s on 4 vCPUs (Intel Xeon).", "Together these used 13 vCPU-hours."]}}